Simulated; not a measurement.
{"formula": "Y6InP2Se3", "space_group": "C2/m", "property": "relaxed structure and formation energy", "method": {"name": "r²SCAN", "program": "dft", "known_error": "On compounds other than oxides and halides in our tests, it missed measured formation enthalpies by 0.06 eV per atom and volumes by 1.6% on average. Its competing phases and elements may have used any of our builds. Put on one zero, their energies agreed within 0.13 meV per atom in nine of ten, but about one magnetic run in fifty ended in another state."}, "notes": ["A learned potential took the relaxation's first steps, and DFT finished it. No distortion of lower symmetry was looked for, except any that an order of spins or orbitals brings, so the crystal may be unstable against one.", "The hull is built from a list of measured and predicted phases of these elements, in the same method. Most of those were relaxed by a learned potential and then loosely by DFT, which in a few left the potential's cell as it was.", "In our tests the cohesive energies of 22 transition metals missed by 0.4 eV per atom on average, and a compound carries its elements' errors in proportion.", "The states at the Fermi level are averaged over about 0.1 eV.", "A label such as Y1 counts that element's sites, in the structure's order.", "Our list of phases has no other structure of this formula, so none was compared."], "values": {"formation_energy_eV_per_atom": -1.753, "energy_above_hull_meV_per_atom": 57, "cohesive_energy_eV_per_atom": 5.21, "band_gap_eV": 0.0, "states_at_fermi_level_per_eV_per_atom": 0.3, "unenhanced_sommerfeld_coefficient_mJ_per_K2_per_mol_of_atoms": 0.7, "density_g_per_cm3": 5.31, "volume_Å3_per_atom": 24.68, "magnetic_order": "none", "dimensions_of_bonding": 3, "is_polar": false, "nearest_neighbours_Å": {"Y–P": 2.78, "Y–Se": 2.86, "Y–In": 2.96}, "neighbours": {"Y1": "2 P at 2.83 Å, 3 Se (1 at 2.87 and 2 at 3.03 Å) and 1 In at 2.96 Å", "Y2": "3 P (1 at 2.78 and 2 at 2.80 Å) and 3 Se (2 at 2.98 and 1 at 3.02 Å) [YP₃Se₃ octahedron, angles 85 to 93°]", "Y3": "3 Se (2 at 2.86 and 1 at 3.01 Å), 1 P at 2.86 Å and 2 In at 2.96 Å [YSe₃P, with angles of 89, 90, 93 and 178°]", "In": "6 Y at 2.96 Å [octahedron, angles 86 to 94°]", "P": "6 Y at 2.78 to 2.86 Å", "Se1": "6 Y (4 at 2.86 and 2 at 3.02 Å)", "Se2": "6 Y at 2.87 to 3.03 Å"}, "shortest_distances_of_other_pairs_Å": {"Y–Y": 3.86}, "lowest_mixture_of_other_formulas": [{"formula": "Y2PSe", "space_group": "R-3m", "share_of_atoms": 0.5, "formation_energy_eV_per_atom": -2.048, "structure_is_by_analogy": true}, {"formula": "Y4PSe3", "space_group": "Cmmm", "share_of_atoms": 0.333, "formation_energy_eV_per_atom": -2.047, "structure_is_from": "Alexandria"}, {"formula": "YIn", "space_group": "Cmcm", "share_of_atoms": 0.167, "formation_energy_eV_per_atom": -0.621, "structure_is_by_analogy": true}], "energy_above_that_mixture_meV_per_atom": 57}, "structure": {"cell": {"a": 18.016, "b": 4.043, "c": 8.366, "beta": 103.64}, "sites": [["Y", "4i", 0.1691, 0, 0.1007], ["Y", "4i", 0.1726, 0, 0.5717], ["Y", "4i", 0.495, 0, 0.739], ["In", "2a", 0, 0, 0], ["P", "4i", 0.3315, 0, 0.6624], ["Se", "2c", 0, 0, 0.5], ["Se", "4i", 0.3329, 0, 0.1695]], "relaxed_in": "r²SCAN", "before_relaxation": {"source": "a calculated one from the Alexandria database", "space_group": "C2/m", "cell": {"a": 18.012, "b": 4.054, "c": 8.38, "beta": 103.55}, "sites": [["Y", "4i", 0.1704, 0, 0.1025], ["Y", "4i", 0.1728, 0, 0.5714], ["Y", "4i", 0.4945, 0, 0.7367], ["In", "2a", 0, 0, 0], ["P", "4i", 0.3317, 0, 0.6629], ["Se", "2c", 0, 0, 0.5], ["Se", "4i", 0.3338, 0, 0.1691]]}}, "notes_on_the_results": {"notes": ["Through its 2 P and 3 Se, Y1 shares edges with 8 Y, and corners with 9 Y (Y–P/Se–Y 91 to 178°). Through its 3 P and 3 Se, Y2 shares edges with 12 Y, and corners with 6 Y (Y–P/Se–Y 177 to 180°). Through its 1 P and 3 Se, Y3 shares edges with 5 Y, and corners with 10 Y (Y–Se/P–Y 90 to 180°). That count leaves out In.", "The formation energy is relative to hcp Y (ferromagnetic in r²SCAN, unlike the real metal; the moments lower that metal by about 40 meV per Y atom), tetragonal In, black P (measured enthalpies usually start from red P or else from white P, which lies higher) and trigonal Se.", "The YIn in the mixture lies 17 meV per atom below a measured form, which is in space group Pm-3m (COD 1539397).", "No lower state came from starting with parallel spins."]}, "run_times": {"relaxation_and_ground_state": ["The learned potential PET-MAD, first guess at the structure, which DFT may not use (12 atoms): 17 s on 4 vCPUs (AMD EPYC).", "r²SCAN single point, 2 runs (12 atoms): 15 s (135 k-points, light settings) and 18 s (36 k-points, spin-polarised) on 4 vCPUs (AMD EPYC).", "r²SCAN single point, 3 runs (12 atoms): from 10 s to 11 s (both of those: 135 k-points, spin-polarised, light settings) on 16 vCPUs (AMD EPYC), summing to 32 s.", "r²SCAN relaxation (12 atoms, 135 k-points, 5 steps): 10 s on 16 vCPUs (AMD EPYC).", "r²SCAN single point with band energies (12 atoms, 160 k-points, bands at 225 k-points): 14 s on 16 vCPUs (AMD EPYC).", "Together these used 18 vCPU-minutes."]}}